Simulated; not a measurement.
{"formula": "Sc2Co", "space_group": "I4/mcm", "property": "relaxed structure and ground state", "method": {"name": "PBEsol", "program": "VASP 6.6.1", "in_general": "The crystal is relaxed with density functional theory in VASP, a plane-wave PAW code, using PBEsol, a GGA functional, with spin. DFT starts from a learned potential's guess (PET-MAD or PET-OMat) where that lies near the starting structure, and from the starting structure too where the guess goes far. A few collinear magnetic orders are tried wherever a moment survives, and the relaxation keeps the starting symmetry unless such an order lowers it. All this is at 0 K, for perfectly ordered crystals, without zero-point energy, spin–orbit coupling, a Hubbard U or long-range dispersion forces. VASP gives the energies, forces and stresses, and our own optimiser moves the atoms and the cell, with the stress corrected for the finite cutoff."}, "values": {"volume_Å3_per_atom": 17.86, "density_g_per_cm3": 4.61, "formation_energy_eV_per_atom": -0.26, "band_gap_eV": 0.0, "magnetic_order": "none"}, "structure": {"cell": {"a": 6.214, "c": 5.55}, "sites": [["Sc", "8h", 0.1782, 0.6782, 0], ["Co", "4a", 0, 0, 0.25]], "relaxed_in": "PBEsol", "starting_structure": "a measured one from the Crystallography Open Database", "before_relaxation": {"space_group": "I4/mcm", "cell": {"a": 6.377, "c": 5.618}, "sites": [["Sc", "8h", 0.1744, 0.6744, 0], ["Co", "4a", 0, 0, 0.25]]}}, "measured": ["Measured at an unlisted temperature: a = 6.377 Å and c = 5.618 Å (Havinga et al., Journal of the Less-Common Metals 27, 169, 1972; COD 1524513). The relaxed volume is 6.2% smaller. In the measured cell, the relaxed fractional coordinates put every atom within 0.04 Å of its measured place."], "notes_on_the_results": {"notes": ["Relaxed Sc₂Co: space group I4/mcm, 6 atoms in the primitive cell, 17.86 Å³ per atom, 4.61 g/cm³", "Neighbours: Sc has 4 Co at 2.67 Å and 11 Sc at 3.05 to 3.55 Å. Co has 8 Sc at 2.67 Å and 2 Co at 2.77 Å.", "Formation energy: −0.260 eV per atom, from hcp Sc (space group P6_3/mmc) and ferromagnetic hcp Co (space group P6_3/mmc).", "Magnetism: no moments. No lower state came from starting with parallel or opposed spins.", "Band gap (PBEsol): none, so it is a metal. The density of states at the Fermi level, averaged over about 0.1 eV, is 1.22 per eV per atom."]}, "run_times": {"this_calculation": ["VASP, PBEsol single point, 9 runs: from 28 s (6 atoms, 6×6×6 k-mesh, light settings) to 7.0 min (12 atoms, 108 k-points, spin-polarised, light settings) on 16 vCPUs (AMD EPYC), summing to 21 min.", "The learned potential PET-OMat, finite-difference Hessian to precondition DFT's relaxation, 2 runs (6 atoms): 8 s each on 4 vCPUs (AMD EPYC).", "VASP, PBEsol relaxation, 2 runs (6 atoms): 2.8 min (192 k-points, 4 steps) and 3.5 min (8×8×8 k-mesh, 3 steps) on 16 vCPUs (AMD EPYC).", "VASP, PBEsol single point with band energies (6 atoms, 8×8×8 k-mesh, bands at 106 k-points): 2.2 min on 16 vCPUs (AMD EPYC).", "Together these used 7.8 vCPU-hours."]}}